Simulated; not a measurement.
{"formula": "Fr2WF7", "space_group": "C2/c", "property": "relaxed structure and formation energy", "method": {"name": "r²SCAN+U (U = 3 eV on W)", "program": "dft", "known_error": "On oxides and halides with a U in our tests, it missed measured formation enthalpies by 0.03 eV per atom and volumes by 1% on average."}, "notes": ["The values with spin–orbit coupling rest on a further run, with no atom moved and the spins started along c. All the others leave it out.", "The hull is built from a list of measured and predicted phases of these elements, in the same method. Most of those were relaxed by a learned potential and then loosely by DFT, which in a few left the potential's cell as it was.", "The energies of the metals with a U, and of O₂, F₂ and Cl₂, each have a shift that is fitted to measured formation enthalpies.", "In our tests on fluorides of Cr and Co, the method favoured the metal's higher valence by about 0.2 eV per metal atom, which bears on the energy above the hull.", "A label such as F1 counts that element's sites, in the structure's order.", "The formation energy is relative to bcc Fr (a calculated form, as the solid has never been made), W's fitted energy and F₂'s fitted energy.", "Our list of phases has no other structure of this formula, so none was compared.", "Nearly all the compounds of Fr from which the hull is built are copies of like elements' compounds, so a missing competing phase is likelier than usual.", "Francium has no stable isotope, so this crystal is radioactive.", "The formation energy isn't corrected for spin–orbit coupling.", "The gap in r²SCAN+U may be too narrow, but a U on Mo or W can also open a gap in a crystal that is really a metal.", "The magnetic orders were compared without spin–orbit coupling, which is strong on W, and can change which is lowest.", "r²SCAN+U can choose the wrong magnetic order, or give one to a crystal that really has none.", "A U can give moments to a compound with one d electron that really has none, as it does the metal SrVO₃, and VO₂, whose ions really pair."], "caution": "Some of these results are doubtful; see the notes after them.", "structure": {"cell": {"a": 15.424, "b": 6.728, "c": 11.24, "beta": 137.63}, "sites": [["Fr", "8f", 0.1646, 0.2027, 0.2487], ["W", "4e", 0, 0.7232, 0.25], ["F", "4e", 0, 0.4251, 0.25], ["F", "8f", 0.0827, 0.0377, 0.9057], ["F", "8f", 0.085, 0.2853, 0.6817], ["F", "8f", 0.1581, 0.3617, 0.9819]], "relaxed_in": "r²SCAN+U (U = 3 eV on W)", "before_relaxation": {"source": "a guess, made by putting other elements into another crystal's structure, with its cell estimated from like compounds, by learned potentials and a fit to DFT's volumes", "space_group": "C2/c", "cell": {"a": 14.908, "b": 7.008, "c": 10.824, "beta": 132.35}, "sites": [["Fr", "8f", 0.1631, 0.1651, 0.2472], ["W", "4e", 0, 0.6948, 0.25], ["F", "4e", 0, 0.4108, 0.25], ["F", "8f", 0.0641, 0.0717, 0.8961], ["F", "8f", 0.1107, 0.311, 0.7093], ["F", "8f", 0.1399, 0.388, 0.9802]]}}, "values": {"formation_energy_eV_per_atom": -2.968, "energy_above_hull_meV_per_atom": 0, "band_gap_eV": 2.17, "gap_is_direct": false, "least_direct_gap_eV": 2.19, "density_g_per_cm3": 6.45, "volume_Å3_per_atom": 19.65, "magnetic_order": "ferromagnetic", "kind_of_order_is_decided_in_this_method": false, "net_moment_μB_per_formula_unit": 1.0, "band_gap_with_spin_orbit_eV": 2.18, "dimensions_of_bonding": 3, "is_polar": false, "nearest_neighbours_Å": {"W–F": 1.92, "Fr–F": 2.96}, "neighbours": {"Fr": "11 F at 2.96 to 3.60 Å [2 more F at 3.98 to 4.02 Å]", "W": "7 F at 1.92 to 2.01 Å [WF₇ pentagonal bipyramid]", "F1": "1 W at 2.01 Å and 2 Fr at 2.96 Å", "F2": "1 W at 2.00 Å and 4 Fr at 3.22 to 3.60 Å", "F3": "1 W at 1.95 Å and 4 Fr at 3.32 to 3.55 Å", "F4": "1 W at 1.92 Å and 2 Fr at 3.11 and 3.12 Å"}, "lowest_mixture_of_other_formulas": [{"formula": "Fr3WF8", "space_group": "I-42m", "share_of_atoms": 0.6, "formation_energy_eV_per_atom": -2.956, "structure_is_by_analogy": true}, {"formula": "FrWF6", "space_group": "C2/c", "share_of_atoms": 0.4, "formation_energy_eV_per_atom": -2.936, "structure_is_by_analogy": true}], "energy_above_that_mixture_meV_per_atom": -20}, "notes_on_the_results": {"notes": ["DFT reaches this structure both by itself and after a learned potential has taken the relaxation's first steps. No distortion of lower symmetry was looked for, except any that an order of spins or orbitals brings, so the crystal may be unstable against one.", "The lowest orders that were compared lie within 1 meV per magnetic atom of each other, so in this method the crystal would order only below about 10 K, if at all, unless other pairs of spins couple more strongly.", "The magnetic order is undecided, since the lowest states are too close to rank with confidence.", "Occupations of the d shells' natural orbitals, out of 1 for each spin, with U = 3 eV on W: W, majority 0.98, 0.31, 0.29, 0.28, 0.24 and minority 0.30, 0.28, 0.27, 0.22, 0.18.", "The electrons with a U may settle in several states, and this is the lowest that a search found in this cell.", "The band gap is indirect, from Γ to a point near k = (0, 0.6, 0). Both edges of the gap belong to the majority spin. The least direct gap within one spin lies at the zone-boundary point k = (1, 0, −1). Here k is in the reciprocal axes of the conventional cell."]}, "run_times": {"relaxation_and_ground_state": ["The learned potential PET-MAD, first guess at the structure, which DFT may not use (20 atoms): 11 s on 4 vCPUs (AMD EPYC).", "r²SCAN+U single point, 10 runs (20 atoms): from 34 s (18 k-points, spin-polarised, light settings) to 88 s (24 k-points, spin-polarised) on 4 vCPUs (Intel Xeon), summing to 11 min.", "r²SCAN+U single point, 18 runs (spin-polarised): from 8 s (20 atoms, 36 k-points, light settings) to 1.9 min (20 atoms, 96 k-points) on 16 vCPUs, summing to 11 min.", "r²SCAN+U search for the lowest filling of the orbitals, 3 runs (20 atoms, spin-polarised, light settings): from 26 s to 5.6 min (both of those: 12 k-points) on 4 vCPUs (Intel Xeon), summing to 11 min.", "r²SCAN+U relaxation, 5 runs (spin-polarised): from 38 s (20 atoms, 18 k-points, 2 steps) to 11 min (40 atoms, 12 k-points, 14 steps) on 16 vCPUs, summing to 18 min.", "r²SCAN+U single point with band energies, 3 runs (20 atoms, spin-polarised): from 39 s (18 k-points, bands at 16 k-points) to 93 s (96 k-points, bands at 27 k-points) on 16 vCPUs (Intel Xeon), summing to 3.4 min.", "r²SCAN+U+SOC single point with band energies (20 atoms, 18 k-points, bands at 16 k-points): 2.1 min on 16 vCPUs (Intel Xeon).", "Together these used 11 vCPU-hours."]}}